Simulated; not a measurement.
{"property": "adsorption energy", "adsorbate": "GaMe2(OiPr)", "adsorbate_name": "isopropoxodimethylgallium", "adsorbate_formula": "C5H13GaO", "surface": "bare Cu(111)", "series": ["Adsorption of compounds of Ga on bare Cu(111), changing the ligands", "Adsorption of the compounds MMe2(OiPr) on bare Cu(111), changing the central atom M", "Adsorption of GaMe2(OiPr) on the metals, nitrides and oxides that meet in selective deposition, changing the surface"], "definition": "The energy of the slab with one adsorbate, less those of the relaxed clean slab and the free adsorbate, so that a negative one means binding. It has no zero-point, thermal or spin–orbit term.", "method": "Plane-wave PAW DFT, with a dipole correction and Gaussian smearing of 0.2 eV, extrapolated to none. r²SCAN+rVV10 relaxed the slabs at a cutoff of 570 eV with a shifted 2×2 mesh, and their energies are single points with a shifted 3×3 mesh. rev-vdW-DF2 and vdW-DF2 each relaxed the lowest structure and its references again, with no search of its own (so a looser form may be lower in it) and with the slab scaled to its own lattice, at 510 eV (570 for vdW-DF2). The free adsorbate is in a box, at Γ with 0.01 eV of smearing, relaxed from a conformer that the learned potential OrbMol chose. The DFT code's cutoffs are the middle of a smooth edge, and its single points have its search for lower electronic states. The slab's runs have no spin.", "slab": "The slab was cut from the bulk crystal, with 4 atomic layers. The lowest 2 are held at the bulk's places. Its pattern was then repeated in a wider cell. Its cell has 108 Cu, and one adsorbate on one side, which is 0.67 per nm².", "search": "The learned potential PET-MAD with D3 and another learned potential proposed poses from 240 starts and 48 further moves. DFT took a few steps in 9 trials, and went on to relax 4. The search was for the whole molecule, and didn't look for its reactions, whose products may lie much lower. Starts were put in contact, so a barrier may lie between the gas and a structure here.", "known_errors": "Against 16 measured energies of NH₃ and small organic molecules on Cu, Ag, Au and Pt, r²SCAN+rVV10 failed our check. It missed them by 0.22 eV on average (31% of their mean), always binding too strongly, and changes between like cases by 0.22 eV (42%). The other methods' errors in the energies were 11% in rev-vdW-DF2, 34% in vdW-DF2 and 55% in RPBE (4 cases). None of those adsorbates had Ga. Against the RPA on its own structures, on Cu, Ru, Mo and TiN, r²SCAN+rVV10 bound molecules more strongly by 0.42 eV on average (44%, in 38 cases), and atoms and radicals by 0.45 eV (12%, in 17). rev-vdW-DF2 did so by 21% and 13%. In 70 random cases, two searches that were at least as thorough as this one differed by over 0.05 eV in five (by up to 1.2 eV, or about 50%), and in a sixth only one of them found a minimum with the molecule whole. So a lower structure is missed in a few per cent or more. In 25 cases, 1.3 to 2 times the area moved the energy by 0.02 eV on average (1%), and 0.19 at most. On ten metallic faces two more held layers moved CO's and O's energies by 0.06 eV on average (2%), and by 0.13 at most.", "notes": ["The energies count from a single molecule, but its vapour can be largely dimers or larger clusters, from which it would bind less strongly."], "adsorption_energy_eV": {"r²SCAN+rVV10": -1.66, "rev-vdW-DF2": -1.25, "vdW-DF2": -0.8}, "agreement": "The 3 functionals agree on the sign. They span 0.86 eV, or 52% of r²SCAN+rVV10's value.", "log10_of_the_desorption_rate_per_s": {"about": "Only an estimate, which takes the binding energy for the barrier. Its prefactor of 1e16 per second is assumed, and could be off by two or three powers of ten. Each 0.1 eV of error in the energy is about another, and r²SCAN+rVV10 mostly binds too strongly, so the true rate is probably higher, and may lie outside the range. A reaction may come first.", "150 °C": {"r²SCAN+rVV10": -4, "range_over_the_functionals": [-4, 6]}, "300 °C": {"r²SCAN+rVV10": 1, "range_over_the_functionals": [1, 9]}}, "in_r²SCAN+rVV10": {"geometry": {"about": "A bond here is a distance within 0.4 Å of the sum of two covalent radii, or 0.3 Å with H.", "binding": "Its O is bonded to 1 Cu of the surface; its Ga is bonded to 2 Cu of the surface.", "bonds_to_the_surface": {"adsorbate O (which had bonds to 1 C and 1 Ga) to surface Cu": {"ang": [1.96], "bond_index_ICOBI": [0.2]}, "adsorbate Ga (which had bonds to 2 C and 1 O) to surface Cu": {"ang": [2.61, 2.62], "bond_index_ICOBI": [0.24, 0.23]}}, "height_of_its_lowest_O_over_the_outermost_Cu_ang": 2.07, "its_most_changed_bonds_free_and_adsorbed_ang": {"Ga–O": [[1.794, 1.956]], "Ga–C": [[1.941, 1.979], [1.95, 1.979]], "C–O": [[1.419, 1.429]]}, "largest_move_in_the_slab_but_for_H_ang": {"Cu": 0.15}, "shortest_distance_to_its_periodic_images_ang": 7.16}, "parts_of_the_energy_eV": {"straining_the_slab": 0.07, "straining_the_adsorbate": 1.14, "joining_the_two_in_those_shapes": -2.87}, "rVV10's_term_within_the_whole_eV": -0.68, "bader_charges_e": {"net_on_the_adsorbate's_atoms": -0.22, "at_its_closest_bonds_before_and_after": {"adsorbate O (which had bonds to 1 C and 1 Ga)": [-1.2, -1.19], "adsorbate Ga (which had bonds to 2 C and 1 O)": [1.45, 1.22], "surface Cu": [-0.03, 0.23]}}, "dipole_of_the_free_adsorbate_debye": 1.52, "work_function_clean_and_covered_eV": [4.94, 4.45], "d_band_centre_of_the_clean_site_from_the_fermi_level_eV": {"Cu": -2.6}, "other_relaxed_structures": [{"binding": "Its Ga is bonded to 2 Cu of the surface; its O is bonded to 2 Cu of the surface.", "closest_bonds": ["adsorbate Ga (which had bonds to 2 C and 1 O) to surface Cu, 2.53 Å", "adsorbate O (which had bonds to 1 C and 1 Ga) to surface Cu, 2.07 Å"], "energy_from_the_same_zero_eV": -1.65}, {"binding": "Its O is bonded to 1 Cu of the surface; its Ga is bonded to 2 Cu of the surface.", "closest_bonds": ["adsorbate O (which had bonds to 1 C and 1 Ga) to surface Cu, 1.96 Å", "adsorbate Ga (which had bonds to 2 C and 1 O) to surface Cu, 2.64 Å"], "energy_from_the_same_zero_eV": -1.63}], "structure": {"about": "In Å, from the slab's nearest atom, with z along the outward normal.", "cell_ang": [[13.081, 0.0, 0.0], [-6.541, 11.329, 0.0], [0.0, 0.0, 30.0]], "adsorbate": ["Ga -1.13 -1.95 2.14", "C 0.18 -3.16 2.99", "H -0.17 -4.20 2.97", "H 0.28 -2.85 4.04", "H 1.17 -3.12 2.53", "C -2.86 -1.54 3.00", "H -3.54 -2.39 2.93", "H -2.66 -1.33 4.05", "H -3.35 -0.67 2.55", "C 1.78 0.51 3.07", "C 0.26 0.49 3.07", "C -0.33 1.88 3.10", "O -0.22 -0.23 1.93", "H 2.19 -0.50 2.99", "H 2.15 1.10 2.22", "H 2.17 0.98 3.98", "H -0.08 -0.06 3.96", "H -0.03 2.42 4.00", "H 0.02 2.46 2.23", "H -1.42 1.84 3.06"], "nearest_atoms_of_the_slab": ["Cu 0.00 0.00 0.00", "Cu 2.19 1.25 -0.15", "Cu -0.01 2.52 -0.15", "Cu -0.03 -2.58 -0.15", "Cu -2.22 -1.32 -0.16", "Cu 2.17 -3.81 -0.16", "Cu -4.39 -0.03 -0.16", "Cu -2.19 -3.80 -0.12", "Cu -4.39 -2.55 -0.15", "Cu -2.22 1.24 -0.16", "Cu -0.02 -5.08 -0.15", "Cu 2.19 -1.30 -0.16", "Cu 4.35 -0.03 -0.15", "Cu 2.17 3.76 -0.14", "Cu -0.02 5.02 -0.14", "Cu -2.20 3.76 -0.15", "Cu 4.35 2.50 -0.14"]}}, "as_the_other_functionals_relaxed_it": {"rev-vdW-DF2": {"lattice_longer_by_percent": 1.3, "bond_from_its_O_to_Cu_ang": 1.98}, "vdW-DF2": {"lattice_longer_by_percent": 5.4, "bond_from_its_O_to_Cu_ang": 2.07}}, "orbital_levels_from_the_vacuum_eV": {"about": "An empty level within 1.2 eV of the vacuum is left out.", "r²SCAN+rVV10": {"free_adsorbate": {"highest_filled": -6.25}}}, "runs_below": "They are those on the slab with its adsorbate, and any that ran out of memory. The references' had like inputs, and are left out with their warnings. The first steps were stopped after six on purpose, which the DFT code can call a failure.", "run_times": ["run in the DFT code that needed more memory, 2 runs: 39 to 147 s each on 8 vCPUs (AMD EPYC).", "relaxations with a learned potential, and not DFT (128 atoms): 48 s on one shared H100.", "search for poses with the learned potential PET-MAD-S 1.6.0 and D3 (128 atoms): 2,759 s on 16 vCPUs (AMD EPYC).", "r²SCAN+rVV10 first steps from several poses in the DFT code, 3 runs (128 atoms): 727 to 3,567 s each on 8 vCPUs (AMD EPYC).", "r²SCAN+rVV10 relaxation, 4 runs (128 atoms): 251 to 2,182 s each on 8 vCPUs (AMD EPYC).", "r²SCAN+rVV10 single point, 4 runs (128 atoms): 367 to 1,075 s each on 16 vCPUs (AMD EPYC).", "rev-vdW-DF2 relaxation (128 atoms): 1,227 s on 8 vCPUs (AMD EPYC).", "rev-vdW-DF2 single point (128 atoms): 152 s on 16 vCPUs (AMD EPYC).", "vdW-DF2 relaxation (128 atoms): 492 s on 16 vCPUs (AMD EPYC).", "vdW-DF2 single point (128 atoms): 134 s on 32 vCPUs (Intel Xeon)."]}